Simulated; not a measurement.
{"series": "Y on C's site in diamond, at each charge, as a scatterer of heat", "what_changes": "the charge", "about": "These values are gathered from the members' own records, and the series may have further members that aren't given here. A pair of members is compared in the methods that have both. The methods disagree on it if two put it in opposite orders, each by more than any stated margin, and it's otherwise too close to tell if one is within that margin. Signs are counted likewise. A percentage is null where the mean size is within the margin. Agreement between methods doesn't show that they're right.", "quantities": [{"quantity": "the thermal resistivity that 1e20 defects per cm³ add at 300 K, in m K/kW", "methods_and_checks": ["Each value is from VASP's force constants in that method, our T-matrix for one defect, and phono3py's Boltzmann equation, with our own sum over the three lowest branches. HSE06 and PBEsol take part of their force constants from r²SCAN, so the three aren't independent. Scattering by free carriers is left out, and for dopants that give them the measured added resistivity is typically four times r²SCAN's. For other impurities r²SCAN's is typically off by a factor of 1.6, either way. Both missed our pass mark of 1.5. Defects nearly always lower the conductivity, so the tally of signs says little here."], "members": [{"member": "a charge of +1", "note": "It's rough in r²SCAN, for a reason that its own record gives.", "r²SCAN": 2.21}, {"member": "a charge of 0", "note": "It's rough in r²SCAN and HSE06, for a reason that its own record gives.", "r²SCAN": 2.55, "HSE06": 2.37}, {"member": "a charge of −1", "r²SCAN": 2.1, "HSE06": 1.93, "PBEsol": 2.07}], "agreement": {"all methods": {"on_each_member's_sign": {"agree": 2, "disagree": 0}, "on_each_pair's_order": {"agree": 1, "disagree": 0}}, "HSE06 against r²SCAN": {"on_each_member's_sign": {"agree": 2, "disagree": 0}, "on_each_pair's_order": {"agree": 1, "disagree": 0}, "mean_difference": -0.175, "mean_absolute_difference_as_percent_of_the_mean_size": 7.5, "mean_absolute_difference_in_changes_between_members_as_percent_of_their_mean_size": 2.2}}}, {"quantity": "the fall in the conductivity, as a mean over directions, at 300 K with 1e20 defects per cm³, in per cent", "methods_and_checks": ["Each value is from VASP's force constants in that method, our T-matrix for one defect, and phono3py's Boltzmann equation, with our own sum over the three lowest branches. HSE06 and PBEsol take part of their force constants from r²SCAN, so the three aren't independent. Scattering by free carriers is left out, and for dopants that give them the measured added resistivity is typically four times r²SCAN's. For other impurities r²SCAN's is typically off by a factor of 1.6, either way. Both missed our pass mark of 1.5. Defects nearly always lower the conductivity, so the tally of signs says little here."], "members": [{"member": "a charge of +1", "note": "It's rough in r²SCAN, for a reason that its own record gives.", "r²SCAN": 83.3}, {"member": "a charge of 0", "note": "It's rough in r²SCAN and HSE06, for a reason that its own record gives.", "r²SCAN": 85.2, "HSE06": 85.6}, {"member": "a charge of −1", "r²SCAN": 82.5, "HSE06": 82.9, "PBEsol": 82.1}], "agreement": {"margin": 1.0, "all methods": {"on_each_member's_sign": {"agree": 2, "disagree": 0}, "on_each_pair's_order": {"agree": 1, "disagree": 0}}, "HSE06 against r²SCAN": {"on_each_member's_sign": {"agree": 2, "disagree": 0}, "on_each_pair's_order": {"agree": 1, "disagree": 0}, "mean_difference": 0.4, "mean_absolute_difference_as_percent_of_the_mean_size": 0.5, "mean_absolute_difference_in_changes_between_members_as_percent_of_their_mean_size": 0.0}}}, {"quantity": "the guest's mean stiffness against being moved alone, as a change in per cent from that of the atom that it replaces", "methods_and_checks": ["Each value is from VASP's force constants in that method, our T-matrix for one defect, and phono3py's Boltzmann equation, with our own sum over the three lowest branches. HSE06 and PBEsol take part of their force constants from r²SCAN, so the three aren't independent. Scattering by free carriers is left out, and for dopants that give them the measured added resistivity is typically four times r²SCAN's. For other impurities r²SCAN's is typically off by a factor of 1.6, either way. Both missed our pass mark of 1.5."], "members": [{"member": "a charge of +1", "note": "It's rough in r²SCAN, for a reason that its own record gives.", "r²SCAN": -24.0}, {"member": "a charge of 0", "note": "It's rough in r²SCAN and HSE06, for a reason that its own record gives.", "r²SCAN": -25.0, "HSE06": -27.0}, {"member": "a charge of −1", "r²SCAN": -25.0, "HSE06": -28.0, "PBEsol": -26.0}], "agreement": {"margin": 2.0, "all methods": {"on_each_member's_sign": {"agree": 2, "disagree": 0}, "on_each_pair's_order": {"agree": 0, "disagree": 0, "too_close_to_tell": 1}}, "HSE06 against r²SCAN": {"on_each_member's_sign": {"agree": 2, "disagree": 0}, "on_each_pair's_order": {"agree": 0, "disagree": 0, "too_close_to_tell": 1}, "mean_difference": -2.5, "mean_absolute_difference_as_percent_of_the_mean_size": 10.0, "mean_absolute_difference_in_changes_between_members_as_percent_of_their_mean_size": null}}}]}